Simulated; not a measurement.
{"formula": "Ta6NbW2", "space_group": "C2/m", "property": "optical response and colour of a metal", "method": {"name": "r²SCAN", "program": "dft", "known_error": "In our tests on 21 metals, its reflectance near 633 nm missed the measured one by 4 percentage points in the median, but by 19 to 28 in copper, TiN and AuAl₂, and in an earlier test by 38 in VN."}, "notes": ["The spectrum is that of independent particles, without local fields or spin–orbit coupling. The free electrons' damping isn't calculated, but taken as 0.1 eV. The transitions between bands are smeared by 0.1 eV, and their lifetimes, which would smooth peaks and dips, are left out.", "A reflectance is a flat surface's at normal incidence, and the colour is that of its mirror reflection in daylight. They and ε are means over polarisations. The film is free-standing and has that mean ε, and the sunlight is AM1.5G. The sphere is far smaller than the wavelength, and a value for a range is a mean over photon energy.", "The lowest plasmon is taken as the first energy at which ε₁ rises through zero with an ε₂ under 2, or under 5 if that zero is sharp. The strongest peak of energy loss can lie far higher. Over 8 eV ε₁ often grazes zero, so the plasmon can be many eV wide, and another zero could have counted. Its energy hasn't been tested against measurement."], "structure": {"cell": {"a": 10.354, "b": 3.256, "c": 9.856, "beta": 108.31}, "sites": [["Ta", "4i", 0.0077, 0, 0.3321], ["Ta", "4i", 0.3292, 0, 0.1147], ["Ta", "4i", 0.3303, 0, 0.4365], ["Nb", "2a", 0, 0, 0], ["W", "4i", 0.3329, 0, 0.7791]], "relaxed_in": "r²SCAN", "starting_structure": "a calculated one from the Alexandria database"}, "values": {"unscreened_plasma_energy_of_free_electrons_eV": 5.98, "least_unscreened_plasma_energy_over_polarisations_eV": 4.97, "polarisation_of_plasmon_and_onset": "in the direction in which the crystal conducts best", "lowest_plasmon_eV": 22.96, "interband_onset_eV": null, "reflectance_percent": {"450 nm": 49, "550 nm": 49, "633 nm": 51, "650 nm": 51}, "permittivity_at_633_nm": {"ε1": -0.54, "ε2": 16}, "interband_ε2": {"0.5 eV": 97, "0.75 eV": 61, "1 eV": 30, "1.25 eV": 17, "1.5 eV": 13, "2 eV": 16, "3 eV": 17, "5 eV": 18}, "plasmonic_quality_−ε1/ε2_at_633_nm": 0.03, "colour_CIELAB": {"L*": 76, "a*": 1, "b*": 1, "C*": 1}, "sunlight_absorbed_by_an_opaque_piece_percent": 35, "daylight_through_a_10_nm_film_percent": 26, "width_of_hyperbolic_range_eV": 0.0, "absorption_of_a_small_sphere_in_water_um2_per_um3": {"400 to 700 nm": 14, "700 to 1350 nm": 5.3}, "mean_interband_ε2_from_800_to_2500_nm": 38}, "ground_state": {"method": "r²SCAN", "program": "dft", "energy_above_hull_meV_per_atom": 12, "magnetic_order": "none"}, "notes_on_the_results": {"notes": ["The free electrons' plasma energy is 5.98 eV (7.4 along b, 5.3 nearly perpendicular to the ab plane and 5.0 at 6° from a). The plasmon is given for light polarised in the direction in which the crystal conducts best. That polarisation's ε₁ first rises through zero at 1.96 eV, but with an ε₂ of 16 that is too damped to count as a plasmon. The lowest zero that is sharp, or has little loss, is the plasmon at 22.96 eV.", "Up to 8 eV, the mean ε₂ of the transitions between bands has local peaks of 17 at 2.8 eV and 19 at 5.4 eV. For light polarised in the direction in which the crystal conducts best, the ε₂ of the transitions between bands is already over 1 at 0.3 eV, the lowest energy that is looked at, so no onset is given. A clear window, in which it stays under 1 just above the plasmon, is looked for only where the plasmon lies under 5 eV.", "The absorption of a small sphere of it in water has no strong, clear peak between 0.5 and 5 eV. The sphere's plasmon needs ε₁ near −3.5 and a small ε₂.", "From 1.96 eV to 2.06 eV, ε₁ is negative for one polarisation and positive for another, and that is the widest of several such stretches. But to count as hyperbolic it has to be larger in size than ε₂ in both, and no such range is 0.05 eV wide. Within that stretch it comes nearest at 2.01 eV, where ε is −0.56 + 15i at 44° from a and 0.56 + 17i along b."]}, "run_times": {"this_property": ["r²SCAN single point with independent-particle optics (9 atoms, 432 k-points, 155 bands, k·p interpolation between the k-points): 80 s on 16 vCPUs (AMD EPYC)."]}}